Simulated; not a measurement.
{"property": "formation energy and charge levels of a defect in a 2D semiconductor or insulator", "host": "monolayer PtSe₂ (1T)", "formula": "PtSe2", "defect": "N on a site of Se beside N on a site of Se in the same plane of atoms", "symbol": "N_Se–N_Se", "series": ["Atoms on a site of Se, beside another of the same in the same plane of atoms, in monolayer PtSe₂, with what is put in changing", "Monolayers with N on the site of an anion beside N on the site of an anion in the same plane of atoms, with the host changing"], "method": "Plane-wave PAW DFT in our DFT code, on a free-standing monolayer that repeats only in its plane, with no symmetry and no vibrations. r²SCAN+rVV10 made 84 rough relaxations in a cell of 36 sites at one k-point, from different sites, remade bonds, random moves and net spins, and from the lowest neutral shapes among 120 relaxations in a learned potential. The search had no starts from the learned potential PET-MAD. In 3,051 other cases its starts gave a neutral form over 0.1 eV (4% of a typical gap) below the other first starts' in 1.0%, and such a form of another defect in 2.4%. That test covered only neutral states. r²SCAN+rVV10 relaxed the lowest few at each charge in the main cell of 75 sites at Γ, and HSE06, which has no dispersion here, relaxed the lowest few of those, and each charge's shape at the next. r²SCAN+rVV10 also tried HSE06's lowest. rev-vdW-DF2 relaxed only r²SCAN+rVV10's lowest, or failing that HSE06's. Each of these three functionals has its own lattice, which is held. Forces were brought under 0.025 eV/Å. The charges from −2 to +2 were tried. The screened hybrid is a single point on HSE06's structure. It is r²SCAN with a share of exact exchange that follows the sheet's calculated screening, from 6% at short range to 100% at long range. Spin–orbit coupling is only in the values that name it, which are single points with any moment along the normal. Each listed charge's lowest state in the main cell was tested by our DFT code's search for lower electronic states. A charged cell is corrected to a lone defect by our own form of the dielectric-slab correction (after Komsa and others, Phys. Rev. X 4, 031044), with r²SCAN+rVV10's static polarisabilities and the far atoms' potentials.", "lab_check_and_known_error": "This kind missed its lab check for levels, sites and ionisation energies, and passed it for the type of doping. The levels were measured by tunnelling in Mo and W dichalcogenides on substrates, while these sheets are free, and are themselves uncertain by 0.1 to 0.35 eV. With spin–orbit shifts added, HSE06's one-electron levels missed 21 measured depths by 0.30 eV on average (14% of the gap, against a mark of 10%), mostly by being shallower, and ordered 87% of clearly different pairs rightly. Its charge transition levels missed 12 by 0.29 eV (15%), the screened hybrid's by 0.27 (14%), and both ordered only 55% rightly. HSE06 had the measured type of doping in 24 of 26 cases, and the site, shape or spin in 10 of 14, some of them measured on thicker crystals, and two hosts' ionisation energies missed by 3% on average. Before doubtful measurements were set aside those were 25 of 29, 10 of 15 and, for three hosts, 6%. No formation energy was checked against a measurement. In r²SCAN+rVV10, and mostly in Mo and W dichalcogenides, a cell about twice as large moved formation energies and levels by 0.02 eV on average (under 1% of the mean energy or gap), though a shallow carrier's can move by 0.2. In that functional VASP repeated 49 formation energies to 0.02 eV on average (0.7% of their mean size), and 99 levels to under 0.01 eV (0.3% of the gap). In 59 cases from across this kind, a search with three times the starts found an HSE06 state that was over 0.1 eV lower (4% of a typical gap) at 10 of 195 charges, by up to 0.85 eV, though at none in a Mo or W dichalcogenide.", "definitions": "A defect counts as named while its guests stay near their sites and no other atom leaves its own by most of a bond. Other defects of the same atoms, such as swaps, weren't searched in full. Charge transition levels are thermodynamic, between the lowest shapes and spins found at each charge, and include the weakly screened energy of charging a sheet in vacuum. Of the band gaps, only the screened hybrid's and G₀W₀'s have that energy too, so a level just beyond another method's edge (a negative depth) can be inside a free sheet's gap. The screened hybrid's depths can be a few tenths of an eV too large, as its gap is mostly wider than G₀W₀'s and lacks spin–orbit coupling. A substrate or a dielectric would narrow the gap, and make donors and acceptors shallower. A carrier spreads over the cell if its mean weight on the outer half of the atoms is over 60% of that on all. A charge that is only such a carrier isn't counted, and a method that doesn't hold a charge has no value for its levels. A defect that is positive at mid-gap acts as a donor, and one that is negative as an acceptor, while a neutral one may still be a deep trap. There two charges are given where a level lies within 0.1 eV, and a neutral defect's spread carrier counts as given up. The screening length is 2π times the in-plane polarisability. One-electron levels are Kohn–Sham eigenvalues above that method's valence band, aligned by the far atoms with no charge correction. They're among the ten bands on either side of the last filled one, less those that spread over the cell. Without spin or spin–orbit coupling each holds two electrons. HSE06's solid reservoirs have r²SCAN+rVV10's cells, which are scaled to its own minimum unless they hold layers, chains or molecules. In a limit that is rich in one of the host's elements, the monolayer sets the other's, and no further compound is considered. A method in which the monolayer is unstable against its elements has no such limits. Heights count from the bent sheet, and nearest atoms are in Å from the defect's middle, with z along the normal. Moments are Hirshfeld's. A small v is a vacancy.", "notes": ["HSE06 suits metals poorly, so its formation energies that rest on metallic Pt are less sure, though the levels don't rest on that. In HSE06, r²SCAN+rVV10 and rev-vdW-DF2 that metal has a cohesion of about 4.9, 6.1 and 5.9 eV an atom.", "N_Se–N_Se(0) has another spin within 0.05 eV in HSE06, so its spin is undecided.", "At the charge +2, HSE06 didn't hold a further hole at the defect, though a run held it with the same atoms as another defect.", "In HSE06 the level to the charge -2 lies well inside the conduction band, and isn't listed.", "In the screened hybrid the charge +1 is stable over less than 0.15 eV, which is within the method's error.", "In HSE06 the charge -1 is stable over less than 0.15 eV, which is within the method's error."], "host_values": {"lattice_constants_Å": {"HSE06": [3.692], "r²SCAN+rVV10": [3.684], "rev-vdW-DF2": [3.719]}, "bonds_in_HSE06_Å": {"Pt–Se": [2.5]}, "band_gap_eV": {"HSE06": 1.98, "screened hybrid": 2.47, "r²SCAN+rVV10": 1.57, "rev-vdW-DF2": 1.3, "r²SCAN+rVV10 with spin–orbit coupling": 1.4, "G₀W₀ from r²SCAN, on HSE06's structure": 2.35}, "valence_band_from_the_vacuum_eV": {"HSE06": -6.13, "screened hybrid": -6.44, "r²SCAN+rVV10": -5.95, "rev-vdW-DF2": -5.86, "r²SCAN+rVV10 with spin–orbit coupling": -5.75}, "static_screening_length_in_r²SCAN+rVV10_Å": 45.9, "formation_energy_eV_per_formula_unit": {"HSE06": -1.55, "r²SCAN+rVV10": -1.06, "rev-vdW-DF2": -0.88}}, "formation_energy_when_neutral_eV": {"caution": "Some of these results are doubtful; see the notes after them.", "from N₂ gas and solid Se (P3_121)": {"HSE06": 7.35, "r²SCAN+rVV10": 6.44, "rev-vdW-DF2": 6.27}, "on the two limits": "They are lower bounds, since a guest's own compounds with the host's elements may form first, which can raise them by several eV.", "Pt-rich, with N from N₂ gas": {"HSE06": 5.8, "r²SCAN+rVV10": 5.38, "rev-vdW-DF2": 5.39}, "Se-rich, with N from N₂ gas": {"HSE06": 7.35, "r²SCAN+rVV10": 6.44, "rev-vdW-DF2": 6.27}, "notes_on_the_results": {"caution": ["The defect overlaps its images, so this value depends on the cell's size. In r²SCAN+rVV10 it moves by +0.17 eV from Γ to the zone's boundary."]}}, "energy_to_part_it_into_its_two_neutral_defects_eV": {"HSE06": -0.07, "r²SCAN+rVV10": -0.06, "rev-vdW-DF2": -0.06}, "charge_with_the_Fermi_level_at_mid_gap": {"HSE06": "0", "screened hybrid": "0", "r²SCAN+rVV10": "0", "rev-vdW-DF2": "0"}, "charges_stable_within_the_gap": {"HSE06": [0, -1], "screened hybrid": [1, 0, -1]}, "charge_transition_levels": [{"transition": "(+1/0)", "caution": "Some of these results are doubtful; see the notes after them.", "from_the_vacuum_eV": {"HSE06": -6.5, "screened hybrid": -6.42, "r²SCAN+rVV10": -6.27, "rev-vdW-DF2": -6.01}, "above_the_valence_band_eV": {"HSE06": -0.36, "screened hybrid": 0.02, "r²SCAN+rVV10": -0.32, "rev-vdW-DF2": -0.15}, "below_the_conduction_band_eV": {"HSE06": 2.34, "screened hybrid": 2.45, "r²SCAN+rVV10": 1.89, "rev-vdW-DF2": 1.45}, "notes_on_the_results": {"caution": ["At the charge +1 the carrier is lower when spread over the cell in HSE06, where a higher state that holds it is counted."]}}, {"transition": "(0/-1)", "from_the_vacuum_eV": {"HSE06": -4.3, "screened hybrid": -4.35, "r²SCAN+rVV10": -4.39, "rev-vdW-DF2": -4.58, "r²SCAN+rVV10 with spin–orbit coupling": -4.38}, "above_the_valence_band_eV": {"HSE06": 1.84, "screened hybrid": 2.09, "r²SCAN+rVV10": 1.56, "rev-vdW-DF2": 1.28, "r²SCAN+rVV10 with spin–orbit coupling": 1.37}, "below_the_conduction_band_eV": {"HSE06": 0.14, "screened hybrid": 0.38, "r²SCAN+rVV10": 0.01, "rev-vdW-DF2": 0.02, "r²SCAN+rVV10 with spin–orbit coupling": 0.03}}], "agreement_of_the_methods": "HSE06, r²SCAN+rVV10 and rev-vdW-DF2 agree on the sign of the formation energy from the elements, and span 1.08 eV, or 15% of the largest. HSE06, screened hybrid, r²SCAN+rVV10 and rev-vdW-DF2 agree on its charge at mid-gap. From the vacuum, the 4 functionals' (+1/0) levels span 0.49 eV, or 25% of HSE06's gap. From the vacuum, the 4 functionals' (0/-1) levels span 0.28 eV, or 14% of HSE06's gap.", "states": [{"charge": 1, "method": "HSE06", "net_spin_μB": 1, "structure": "One N lies 0.86 Å inwards and 0.08 Å sideways from a site of Se, with 3 Pt at 2.03, 2.07 and 2.09 Å. One N lies 0.77 Å inwards and 0.07 Å sideways from a site of Se, with 3 Pt at 2.09 and 2.12 (×2) Å. The two sites are 3.69 Å apart, in one plane of atoms. The sheet bends by 0.2 Å across the cell. The N and the other N are 3.54 Å apart.", "largest_moments_μB": ["N 0.78", "N -0.08", "Pt 0.05", "Pt 0.05"], "Bader_charges_e": ["N -0.64", "N -0.67"], "one_electron_levels_in_the_gap_eV": {"HSE06": ["0.79: up, empty, 46% on N, 28% on Se, 26% on Pt", "1.93: up, empty, 56% on Se, 40% on Pt", "0.53: down, empty, 41% on N, 34% on Se, 25% on Pt", "1.78: down, empty, 46% on Se, 36% on Pt, 18% on N", "1.96: down, empty, 55% on Se, 41% on Pt"]}, "charge_correction_eV": 0.73, "nearest_atoms": ["N 0.89 -1.53 0.25", "N -0.89 1.53 0.34", "Pt 2.61 -0.62 -0.30", "Pt 0.91 -3.56 -0.18", "Pt -0.82 -0.48 -0.33", "Pt 0.81 2.59 -0.28", "Pt -2.67 2.58 -0.20", "Se -1.00 -2.68 -1.52", "Se -2.78 0.47 -1.52", "Se 0.95 0.58 -1.76", "Se 2.82 -2.75 -1.58", "Se -0.95 3.79 -1.56", "Se 2.57 1.47 1.09", "Se -2.61 -1.50 1.12", "Se 4.44 -1.59 1.14", "Se 0.85 4.65 1.16", "Se -0.87 -4.66 1.22", "Se -4.49 1.57 1.19", "Se -2.72 4.67 1.18", "Se 2.70 -4.69 1.19"]}, {"charge": 0, "method": "HSE06", "net_spin_μB": 2, "structure": "One N lies 0.78 Å inwards and 0.08 Å sideways from a site of Se, with 3 Pt at 2.08 and 2.13 (×2) Å. One N lies 0.78 Å inwards and 0.08 Å sideways from a site of Se, with 3 Pt at 2.08 and 2.13 (×2) Å. The two sites are 3.70 Å apart, in one plane of atoms. The sheet bends by 0.2 Å across the cell. The N and the other N are 3.53 Å apart.", "largest_moments_μB": ["N 0.78", "N 0.78", "Pt 0.10", "Pt 0.06", "Pt 0.06", "Pt 0.05", "Pt 0.05"], "Bader_charges_e": ["N -0.68", "N -0.68"], "one_electron_levels_in_the_gap_eV": {"HSE06": ["1.85: down, empty, 40% on Se, 38% on Pt, 22% on N"], "r²SCAN+rVV10 with spin–orbit coupling": ["1.17: empty", "1.31: empty"]}, "nearest_atoms": ["N 0.88 -1.53 0.33", "N -0.88 1.53 0.33", "Pt 2.64 -0.60 -0.29", "Pt 0.80 2.58 -0.29", "Pt 0.90 -3.60 -0.20", "Pt -0.85 -0.49 -0.35", "Pt -2.67 2.58 -0.20", "Se -0.99 -2.68 -1.52", "Se -2.81 0.48 -1.52", "Se 0.94 0.55 -1.73", "Se 2.79 -2.73 -1.57", "Se -0.96 3.78 -1.57", "Se 2.56 1.48 1.09", "Se -2.63 -1.52 1.11", "Se 4.45 -1.60 1.15", "Se 0.84 4.65 1.15", "Se -0.89 -4.67 1.21", "Se -4.49 1.56 1.21", "Se -2.71 4.68 1.19", "Se 2.70 -4.69 1.18"], "next_states_found": [{"higher_by_eV": {"HSE06": 0.0}, "net_spin_μB": 0, "structure": "One N lies 0.78 Å inwards and 0.08 Å sideways from a site of Se, with 3 Pt at 2.08 and 2.13 (×2) Å. One N lies 0.77 Å inwards and 0.08 Å sideways from a site of Se, with 3 Pt at 2.08 and 2.13 (×2) Å. The two sites are 3.70 Å apart, in one plane of atoms. The sheet bends by 0.2 Å across the cell. The N and the other N are 3.53 Å apart. Its moments are opposed (a broken-symmetry state), so this isn't a true gap between multiplets."}]}, {"charge": -1, "method": "HSE06", "net_spin_μB": 1, "structure": "One N lies 0.78 Å inwards and 0.09 Å sideways from a site of Se, with 3 Pt at 2.07 and 2.13 (×2) Å. One N lies 0.58 Å inwards and 0.09 Å sideways from a site of Se, with 3 Pt at 2.12 and 2.17 (×2) Å. The two sites are 3.70 Å apart, in one plane of atoms. The sheet bends by 0.3 Å across the cell. The N and the other N are 3.52 Å apart.", "largest_moments_μB": ["N 0.77", "N 0.06", "Pt 0.06"], "Bader_charges_e": ["N -0.68", "N -0.74"], "one_electron_levels_in_the_gap_eV": {"HSE06": ["0.67: up, filled, 45% on N, 33% on Se, 23% on Pt", "0.78: down, filled, 43% on N, 33% on Se, 24% on Pt"], "r²SCAN+rVV10 with spin–orbit coupling": ["0.07 (×2): filled", "0.63: filled", "0.69: filled", "1.33: empty"]}, "charge_correction_eV": 0.75, "nearest_atoms": ["N 0.88 -1.52 0.32", "N -0.88 1.52 0.52", "Pt 2.63 -0.60 -0.31", "Pt 0.77 2.56 -0.30", "Pt 0.90 -3.59 -0.20", "Pt -0.85 -0.46 -0.36", "Pt -2.64 2.56 -0.22", "Se -0.98 -2.72 -1.54", "Se 0.92 0.56 -1.73", "Se 2.79 -2.74 -1.58", "Se -2.78 0.50 -1.52", "Se -0.96 3.76 -1.57", "Se 2.55 1.46 1.08", "Se 0.82 4.65 1.14", "Se -2.63 -1.50 1.09", "Se -0.89 -4.65 1.21", "Se -4.47 1.55 1.19", "Se 4.45 -1.61 1.12", "Se -2.70 4.68 1.16", "Se 2.72 -4.68 1.19"], "next_states_found": [{"higher_by_eV": {"HSE06": 0.36}, "net_spin_μB": 3, "structure": "One N lies 0.81 Å inwards and 0.10 Å sideways from a site of Se, with 3 Pt at 2.07, 2.11 and 2.13 Å. One N lies 0.81 Å inwards and 0.10 Å sideways from a site of Se, with 3 Pt at 2.07, 2.11 and 2.13 Å. The two sites are 3.70 Å apart, in one plane of atoms. The sheet bends by 0.2 Å across the cell. The N and the other N are 3.51 Å apart."}]}], "lowest_neutral_shapes_of_the_search": [{"method": "r²SCAN+rVV10, roughly, in the small cell", "above_the_lowest_eV": 0.0, "net_spin_μB": 2, "structure": "One N lies 0.74 Å inwards and 0.07 Å sideways from a site of Se, with 3 Pt at 2.09 and 2.13 (×2) Å. One N lies 0.74 Å inwards and 0.07 Å sideways from a site of Se, with 3 Pt at 2.09 and 2.15 (×2) Å. The two sites are 3.68 Å apart, in one plane of atoms. The N and the other N are 3.56 Å apart."}, {"method": "r²SCAN+rVV10, roughly, in the small cell", "above_the_lowest_eV": 1.25, "net_spin_μB": 2, "structure": "One Se lies 0.32 Å outwards and 1.20 Å sideways from a site of Se, with 1 N at 1.84 Å and 2 Pt at 2.48 and 2.50 Å. From it, that site's other neighbours are 1 Pt at 3.70 Å. One N lies 0.17 Å inwards and 1.05 Å sideways from a site of Se, with 1 Se at 1.84 Å and 2 Pt at 2.12 and 2.20 Å. From it, that site's other neighbours are 1 Pt at 3.35 Å. One N lies 0.76 Å inwards and 0.14 Å sideways from a site of Se, with 3 Pt at 2.05 Å. The N and the other N are 3.00 Å apart."}, {"method": "r²SCAN+rVV10, roughly, in the small cell", "above_the_lowest_eV": 1.83, "net_spin_μB": 0, "structure": "One Se lies 0.35 Å outwards and 1.11 Å sideways from a site of Se, with 1 N at 1.85 Å and 2 Pt at 2.45 and 2.59 Å. From it, that site's other neighbours are 1 Pt at 3.65 Å. One N lies 0.66 Å inwards from a site of Se, with 3 Pt at 2.04, 2.11 and 2.17 Å. One N lies 0.10 Å inwards and 0.93 Å sideways from a site of Se, with 1 Se at 1.85 Å and 2 Pt at 2.14 and 2.17 Å. From it, that site's other neighbours are 1 Pt at 3.48 Å. The N and the other N are 4.54 Å apart."}], "run_times": ["r²SCAN+rVV10 single point in our DFT code (36 atoms): 16 s on 4 vCPUs (AMD EPYC).", "r²SCAN+rVV10 rough relaxations of the search, up to eight in turn, in our DFT code, 17 runs (36 atoms): 68 to 1,639 s each on 4 vCPUs (AMD EPYC 9755).", "relaxations with a learned potential, and not DFT (36 atoms): 7 s on one shared H100.", "r²SCAN+rVV10 single point in our DFT code, 6 runs (75 atoms): 33 to 316 s each on 16 vCPUs (AMD EPYC, AMD EPYC 9755).", "r²SCAN+rVV10 relaxation in our DFT code, 11 runs (75 atoms): 95 to 373 s each on 16 vCPUs (AMD EPYC 9755, Intel Xeon 6975P-C).", "HSE06 single point in our DFT code (75 atoms): 195 s on 16 vCPUs (AMD EPYC).", "HSE06 relaxation in our DFT code, 12 runs (75 atoms): 13 to 39 s each on one H100.", "HSE06 search for a lower electronic state in our DFT code, 5 runs (75 atoms): 33 to 230 s each on one H100.", "r²SCAN+rVV10 search for a lower electronic state in our DFT code, 5 runs (75 atoms): 367 to 1,486 s each on 16 vCPUs (AMD EPYC 9755).", "screened hybrid single point in our DFT code (75 atoms): 23 s on one H200.", "screened hybrid single point with a search for a lower electronic state in our DFT code, 4 runs (75 atoms): 45 to 119 s each on one H100.", "rev-vdW-DF2 single point in our DFT code (75 atoms): 33 s on 16 vCPUs (AMD EPYC).", "rev-vdW-DF2 relaxation with a search for a lower electronic state in our DFT code, 4 runs (75 atoms): 129 to 383 s each on 16 vCPUs (AMD EPYC 9755).", "r²SCAN+rVV10 spin–orbit single point in our DFT code (75 atoms): 12 s on one H100.", "r²SCAN+rVV10 spin–orbit single point with a search for a lower electronic state in our DFT code, 4 runs (75 atoms): 19 to 57 s each on one H100."]}